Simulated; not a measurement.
{"formula": "C4H6AgN3O5", "space_group": "Pnma", "property": "band gap under pressure", "method": {"name": "r²SCAN+rVV10, from cells of slightly less and more volume with the shape and atoms relaxed, at 0 K", "program": "dft", "known_error": "In our tests of r²SCAN on nine mostly stiff crystals without moments, the gap's dE/d ln V was on average 1.0 eV from the measured one and its dE/dP 7 meV per GPa, though a soft crystal's error per GPa can be many times that."}, "notes": ["The remaining notes are on the crystal's structure and ground state.", "r²SCAN+rVV10 puts Cu's and Ag's filled d levels too high, so such a compound's gap is typically 0.6 to 1.1 eV too narrow, and can close."], "values": {"gap_slope_with_pressure_meV_per_GPa": -137, "gap_slope_with_log_volume_eV": 3.54, "least_direct_gap_slope_with_log_volume_eV": 3.88, "hydrostatic_bulk_modulus_GPa": 25.8}, "structure": {"cell": {"a": 9.543, "b": 14.534, "c": 5.227}, "sites": [["Ag", "4c", 0.0769, 0.25, 0.0021], ["C", "8d", 0.046, 0.051, 0.2802], ["C", "8d", 0.1171, 0.5369, 0.355], ["O", "4c", 0.121, 0.25, 0.5352], ["O", "4c", 0.3062, 0.25, 0.2933], ["O", "4c", 0.3279, 0.25, 0.7083], ["O", "8d", 0.0917, 0.0924, 0.0891], ["N", "4c", 0.2513, 0.25, 0.5141], ["N", "8d", 0.0629, 0.5801, 0.5842], ["H", "8d", 0.107, 0.641, 0.6378], ["H", "8d", 0.1059, 0.5841, 0.1932], ["H", "8d", 0.229, 0.5231, 0.3792]], "relaxed_in": "r²SCAN+rVV10", "starting_structure": "a measured one from the Crystallography Open Database"}, "ground_state": {"method": "r²SCAN+rVV10", "program": "dft", "energy_above_hull_meV_per_atom": 371, "band_gap_eV": 2.71, "magnetic_order": "none"}, "notes_on_the_results": {"notes": ["With 2% less and more volume (steps of 0.02 in ln V), and the shape and atoms relaxed, the pressure changes by +0.56 and −0.47 GPa, which is a bulk modulus of 25.8 GPa. Each 1% of volume changes a by 0.55%, b by 0.33% and c by 0.12%.", "The r²SCAN+rVV10 gap changes by −74 meV when squeezed and by +67 meV when stretched, so dE/d ln V is 3.54 eV and dE/dP is −137.2 meV per GPa.", "The least direct gap changes by −81 meV when squeezed and by +74 meV when stretched, so its dE/d ln V is 3.88 eV and its dE/dP is −150.3 meV per GPa."]}, "run_times": {"this_property": ["r²SCAN+rVV10 relaxation in a fixed cell, 8 runs (76 atoms, 60 k-points): from 17 s (1 step) to 3.6 min (9 steps) on 16 vCPUs, summing to 9.8 min.", "r²SCAN+rVV10 single point with band energies, 3 runs (76 atoms, 16 k-points): from 19 s to 36 s (both of those: bands at 48 k-points) on 16 vCPUs, summing to 88 s.", "Together these used 3.0 vCPU-hours."]}}